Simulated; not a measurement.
{"formula": "C9H9Cl2NO", "space_group": "P-1", "property": "refractive index and optical absorption", "method": {"name": "r²SCAN+rVV10 by independent particles, moved to HSE06's gap, without excitons, local fields, phonons or spin–orbit coupling", "program": "dft", "known_error": "In our tests on three crystals of molecules or rare-gas atoms the refractive index was 6 to 9% too high, partly because their relaxed cells are denser than the measured ones."}, "notes": ["Local fields, which are strong in a molecule or a molecular ion, would lower the index most along its bonds, and can halve the birefringence, though they hardly changed a carbonate's.", "The onsets rest on HSE06's gap, which is too narrow in such crystals, and leave out excitons, which lower a real edge and so take back much of that error, or reverse it. In our two tests, that gap lay 0.3 and 0.4 eV above the measured edge of absorption.", "Coordinates of k are in the reciprocal axes of the conventional cell.", "The remaining notes are on the crystal's structure and ground state.", "In a crystal of molecules, the gap in r²SCAN+rVV10 was typically 35 to 45% narrower than by G₀W₀ in our tests."], "caution": "The crystal's structure or ground state is in some doubt; see the notes after the results.", "values": {"refractive_index_at_long_wavelengths": 1.74, "electronic_permittivity": 3.04, "refractive_index_at_589_nm": 1.79, "refractive_index_at_589_nm_by_polarisation": {"at 43° from a": 1.6, "at 23° from b": 1.77, "at 9° from c": 1.97}, "birefringence_at_long_wavelengths": 0.328, "birefringence_at_589_nm": 0.373, "abbe_number": 24, "onset_of_direct_absorption_at_1_per_μm_eV": 4.3, "onset_above_band_gap_eV": 0.0, "onset_of_direct_absorption_at_10_per_μm_eV": 4.46, "direct_absorption_at_589_nm_per_μm": 0, "efficiency_of_an_ideal_solar_cell_0.5_μm_thick_by_direct_absorption_percent": 0.0}, "structure": {"cell": {"a": 6.762, "b": 7.48, "c": 10.297, "alpha": 84.16, "beta": 68.31, "gamma": 77.69}, "sites": [["C", "2i", 0.0554, 0.2796, 0.4635], ["C", "2i", 0.1622, 0.7543, 0.68], ["C", "2i", 0.1775, 0.5866, 0.7513], ["C", "2i", 0.1942, 0.9093, 0.7277], ["C", "2i", 0.2175, 0.5777, 0.8749], ["C", "2i", 0.2415, 0.3054, 0.3313], ["C", "2i", 0.2409, 0.9016, 0.8492], ["C", "2i", 0.2478, 0.7335, 0.9221], ["C", "2i", 0.2872, 0.0661, 0.8953], ["H", "2i", 0.1572, 0.4666, 0.7102], ["H", "2i", 0.1925, 0.0942, 1.0053], ["H", "2i", 0.1824, 1.038, 0.6695], ["H", "2i", 0.2563, 0.2216, 0.2465], ["H", "2i", 0.2191, 0.4491, 0.2979], ["H", "2i", 0.2277, 0.4506, 0.9345], ["H", "2i", 0.2515, 0.1856, 0.832], ["H", "2i", 0.3876, 0.2717, 0.357], ["H", "2i", 0.4579, 0.0454, 0.8838], ["O", "2i", 0.0591, 0.295, 0.5795], ["N", "2i", 0.1182, 0.7679, 0.5542], ["Cl", "2i", 0.292, 0.7178, 0.0789], ["Cl", "2i", 0.3321, 0.8028, 0.4033]], "relaxed_in": "r²SCAN+rVV10", "starting_structure": "a measured one from the Crystallography Open Database"}, "ground_state": {"method": "r²SCAN+rVV10", "program": "dft", "energy_above_hull_meV_per_atom": 299, "magnetic_order": "none"}, "notes_on_the_results": {"notes": ["Every transition is moved up by 0.98 eV, which makes the least direct gap 4.30 eV, as in HSE06. That is also its band gap.", "The transition across r²SCAN+rVV10's least direct gap, at the zone-boundary point k = (0, 0, 0.5), is weak: its Kane energy 2|p|²/m is 0.66 eV, as a mean over polarisations. The first transition at that point whose mean Kane energy is 1 eV or more lies 1.48 eV higher.", "Some polarisation reaches 1 per μm at 4.30 eV, and at 4.52 eV all of them do, a spread of 0.22 eV. The first polarisation lies at 17° from c and the last at 37° from a, 82° apart.", "Up to 11 eV, the mean ε₂, smoothed by 0.1 eV, has peaks of 2.6 at 4.6 eV, 2.7 at 5.6 eV, 3.5 at 6.3 eV and 2.1 at 9.0 eV.", "The remaining notes are on the crystal's structure and ground state.", "The crystal's relaxation moved far from the starting structure.", "Its volume ends 11% smaller than in the measured structure from which it began. The calculation leaves out thermal and zero-point expansion."]}, "run_times": {"this_property": ["HSE06 single point with band energies (44 atoms, 12 k-points, bands at 6 k-points): 21 s on 16 vCPUs (AMD EPYC).", "r²SCAN+rVV10 single point with independent-particle optics (44 atoms, 48 k-points, 181 bands, k·p interpolation between the k-points): 28 s on 16 vCPUs (AMD EPYC).", "r²SCAN+rVV10 single point with independent-particle optics (44 atoms, 48 k-points, 1 k-point for the optics, 63 empty bands): 20 s on 16 vCPUs (AMD EPYC).", "Together these used 18 vCPU-minutes."]}}